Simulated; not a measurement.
{"formula": "La(SO4)Br", "space_group": "C2/m", "property": "Bader charges", "method": {"name": "r²SCAN, with Bader's analysis of the density", "program": "our DFT code", "known_error": "In our tests on over 100 crystals, our DFT code's and VASP's mean charges of an element differed by 0.01 e in the median, and by about 0.3 e at most, in perchlorates, where our DFT code's match a calculation with all the electrons."}, "notes": ["A Bader charge is not an oxidation state: in a salt it's usually smaller, and in an alloy it also counts how the atoms share the space.", "Our own script averages the atoms' charges, and gives any maximum of the density on a bond between two like atoms of a non-metal or metalloid to those atoms.", "The remaining notes are on the crystal's structure and ground state.", "The gap in r²SCAN is typically 20 to 30% too narrow, by our tests."], "structure": {"cell": {"a": 10.284, "b": 7.167, "c": 6.745, "beta": 103.1}, "sites": [["La", "4i", 0.2388, 0, 0.1549], ["S", "4i", 0.3673, 0, 0.7446], ["Br", "4i", 0.0298, 0, 0.7561], ["O", "4i", 0.2973, 0, 0.5301], ["O", "4i", 0.4888, 0, 0.2339], ["O", "8j", 0.1755, 0.3357, 0.1473]], "relaxed_in": "r²SCAN", "starting_structure": "a calculated one from the Alexandria database"}, "values": {"mean_charges_e": {"La": 2.28, "S": 4.11, "Br": -0.67, "O": -1.43}, "mean_basin_volumes_Å3": {"La": 19.3, "S": 3.4, "Br": 35.0, "O": 15.7}}, "ground_state": {"method": "r²SCAN", "program": "our DFT code", "energy_above_hull_meV_per_atom": 25, "magnetic_order": "none"}, "run_times": {"this_property": ["Our DFT code, r²SCAN single point with Bader charges (14 atoms, 180 k-points): 8 s on 16 vCPUs (Intel Xeon)."]}}